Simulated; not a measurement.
{"formula": "ScCo5Al4", "space_group": "P4/mmm", "property": "altermagnetism and spin splitting", "method": {"name": "r²SCAN", "program": "dft", "known_error": "Its classing of a given order agreed with a second analysis for all 137 antiferromagnets in our tests, so it is as sure as the calculated order and structure."}, "notes": ["The remaining notes are on the crystal's structure and ground state.", "r²SCAN puts the magnetic metals Cr, Fe and Co too low in energy beside many of their compounds, so one that has been made can seem unstable, most of all where that element is among its competing phases.", "r²SCAN can give a metal moments that are too large, or that the real one lacks, and can choose the wrong order."], "caution": "The crystal's structure or ground state is in some doubt; see the notes after the results.", "structure": {"cell": {"a": 2.878, "c": 14.666}, "sites": [["Sc", "1a", 0, 0, 0], ["Co", "1d", 0.5, 0.5, 0.5], ["Co", "2h", 0.5, 0.5, 0.1168], ["Co", "2h", 0.5, 0.5, 0.3095], ["Al", "2g", 0, 0, 0.2107], ["Al", "2g", 0, 0, 0.404]], "relaxed_in": "r²SCAN", "starting_structure": "a calculated one from the Alexandria database"}, "values": {"is_altermagnet": false, "largest_spin_moment_within_a_sphere_μB": 0.8}, "ground_state": {"method": "r²SCAN", "program": "dft", "energy_above_hull_meV_per_atom": 43, "magnetic_order": "antiferromagnetic"}, "notes_on_the_results": {"notes": ["In the calculated order, spins are opposed in all of the Co1–Co3 pairs at 2.79 Å and in none of the Co2–Co3 pairs at 2.83 Å. An element's sites are numbered as they come in the structure. The real crystal's pattern can be another.", "It isn't an altermagnet, since a translation takes one spin's atoms to the other's, which makes the two spins' bands the same at every k-point. None of the orders that were searched is one.", "The remaining notes are on the crystal's structure and ground state.", "In its magnetic order, a distortion strains the crystal by up to 1.0%, which is averaged out in the structure that is given."]}}